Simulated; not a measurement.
{"formula": "Pb2ZrTiO6", "space_group": "R3m", "property": "a dopant's or impurity's charge states, levels and formation energy", "of": {"defect": "Zn on Ti's site"}, "series": ["Guests on Ti's site in Pb2ZrTiO6 (R3m)", "Zn on Ti's site in different crystals"], "results": {"r²SCAN": {"method": {"name": "r²SCAN supercell at one k-point, searched from several starting structures in PBEsol, corrected for its size, and set against HSE06's band edges", "program": "VASP 6.6.1 for the supercells and the alignment of the band edges, and our DFT code for the host's permittivities, gap in HSE06 and competing phases, with our own scripts for the search, the relaxations and the size correction", "known_error": "As it's run here, against 16 measured levels of s and p elements on a site (12 in Si or Ge), this method was 0.09 eV off on average, or 7% of the gap (34% at worst), where guessing mid-gap is 31% off. That passed our mark. It gave no value for 2 more. The tests of the method as it's run here weren't blind: the calculation, and our rules for which values count, were refined after results on those cases had been seen, though nothing was fitted to them. Formation energies were checked only for 8 interstitial 3d metals in Si, and were 0.43 eV (16%) from measured ones on average, and mostly too low.", "formation_energies": "They are VASP's, and aren't shifted to our DFT code's, since no repeat in that code gave one. Only one of the host's elements is set by our DFT code's formation energy of the host. VASP's PAW files here are lighter, and on 247 binary compounds such files' formation energies differed from our DFT code's by 2% on average, but by up to 0.6 eV an ion in oxides."}, "values": {"stable_charges": null, "transition_levels": null, "formation_energy_with_fermi_level_at_valence_band_top_eV": null, "formation_energy_with_fermi_level_in_mid_gap_eV": null}}, "HSE06": {"method": {"name": "HSE06 supercell at one k-point, with the atoms relaxed from where r²SCAN left them after a search in PBEsol, and also from where the other hybrid did, and corrected for its size", "program": "Our DFT code, after the semilocal runs in VASP 6.6.1, with our own scripts for the search, the relaxations and the size correction", "known_error": "As it's run here, against 18 measured levels of s and p elements on a site (13 in Si or Ge), this method was 0.08 eV off on average, or 9% of the gap (36% at worst), and mostly too high, where guessing mid-gap is 32% off. That passed our mark. The tests of the method as it's run here weren't blind: the calculation, and our rules for which values count, were refined after results on those cases had been seen, though nothing was fitted to them."}, "values": {"stable_charges": null, "transition_levels": null}}, "DD-RSH-CAM": {"method": {"name": "DD-RSH-CAM supercell at one k-point, with the atoms relaxed from where r²SCAN left them after a search in PBEsol, and also from where the other hybrid did, and corrected for its size", "program": "Our DFT code, after the semilocal runs in VASP 6.6.1, with our own scripts for the search, the relaxations and the size correction", "known_error": "As it's run here, against 16 measured levels of s and p elements on a site (13 in Si or Ge), this method was 0.10 eV off on average, or 10% of the gap (42% at worst), and mostly too high, where guessing mid-gap is 31% off. That passed our mark. It gave no value for 2 more. The tests of the method as it's run here weren't blind: the calculation, and our rules for which values count, were refined after results on those cases had been seen, though nothing was fitted to them."}, "values": {"stable_charges": null, "transition_levels": null}}}, "agreement": "No functional gave this defect settled charges or levels, so there are none to compare.", "explaining_quantities": {"about": "These are for the first supercell, and the charges that came out stable, except those whose energy is only an estimate. Each functional relaxes from the last one's structure, and stops once it's predicted to gain under 8 meV more (16 in r²SCAN, after its first step), so distances may be a few hundredths of an Å off its own minimum, or still the last one's. One k-point can split bonds that should be equal, by as much as 6% for a soft centre in a narrow gap, and so a splitting of that size doesn't show a real distortion. A guest's move off its site may be false too. Orbitals are Kohn–Sham ones at the supercell's one k-point, which misses the band edges, and count from that functional's own valence-band top with no correction for the cell's charge, so they aren't transition levels. The nearest atoms needn't all be bonded.", "host_band_edges_on_r²SCAN's_structure_with_the_mean_potentials_aligned": {"r²SCAN": {"valence_band_top_eV": 0.0, "conduction_band_bottom_eV": 2.99}, "HSE06": {"valence_band_top_eV": -0.43, "conduction_band_bottom_eV": 3.45}}, "r²SCAN": {"moments_and_shares": "within VASP's atomic spheres", "nearest_atoms_of_the_replaced_atom_Å": {"O": [1.9, 1.9, 1.91, 2.07, 2.07, 2.07]}, "by_charge": {"+2": {"is_settled": false, "nearest_atoms_Å": {"O": [1.95, 1.97, 2.11, 2.16, 2.17, 2.66]}, "guest_off_its_site_Å": 0.16, "largest_move_of_a_host_atom_Å": 1.51, "the_cell's_moment_μB": 0, "highest_filled_orbital": {"eV": -0.09, "percent_on_the_guest": 1}, "lowest_empty_orbital": {"eV": 1.45, "percent_on_the_guest": 0}}, "-2": {"is_settled": false, "nearest_atoms_Å": {"O": [2.04, 2.04, 2.04, 2.17, 2.17, 2.19]}, "guest_off_its_site_Å": 0.02, "largest_move_of_a_host_atom_Å": 0.29, "the_cell's_moment_μB": 0, "highest_filled_orbital": {"eV": -0.14, "percent_on_the_guest": 1}, "lowest_empty_orbital": {"eV": 3.15, "percent_on_the_guest": 0}}}}, "HSE06": {"moments_and_shares": "Hirshfeld's and Voronoi's, in our DFT code", "nearest_atoms_of_the_replaced_atom_Å": {"O": [1.88, 1.88, 1.89, 2.09, 2.09, 2.09]}, "by_charge": {"+2": {"is_settled": false, "nearest_atoms_Å": {"O": [1.95, 1.98, 2.13, 2.16, 2.22, 2.65]}, "guest_off_its_site_Å": 0.17, "largest_move_of_a_host_atom_Å": 1.53, "the_cell's_moment_μB": 0, "highest_filled_orbital": {"eV": -0.14, "percent_on_the_guest": 0}, "lowest_empty_orbital": {"eV": 2.41, "percent_on_the_guest": 0}}, "-2": {"is_settled": false, "nearest_atoms_Å": {"O": [2.03, 2.03, 2.04, 2.16, 2.17, 2.2]}, "guest_off_its_site_Å": 0.01, "largest_move_of_a_host_atom_Å": 0.23, "the_cell's_moment_μB": 0, "highest_filled_orbital": {"eV": -0.26, "percent_on_the_guest": 0}, "lowest_empty_orbital": {"eV": 4.13, "percent_on_the_guest": 0}}}}, "DD-RSH-CAM": {"moments_and_shares": "Hirshfeld's and Voronoi's, in our DFT code", "nearest_atoms_of_the_replaced_atom_Å": {"O": [1.88, 1.88, 1.88, 2.09, 2.09, 2.09]}, "by_charge": {"+2": {"is_settled": false, "nearest_atoms_Å": {"O": [1.95, 1.99, 2.14, 2.16, 2.24, 2.64]}, "guest_off_its_site_Å": 0.2, "largest_move_of_a_host_atom_Å": 1.53, "the_cell's_moment_μB": 0, "highest_filled_orbital": {"eV": -0.19, "percent_on_the_guest": 0}, "lowest_empty_orbital": {"eV": 3.04, "percent_on_the_guest": 0}}, "-2": {"is_settled": false, "nearest_atoms_Å": {"O": [2.04, 2.04, 2.04, 2.18, 2.19, 2.22]}, "guest_off_its_site_Å": 0.02, "largest_move_of_a_host_atom_Å": 0.24, "the_cell's_moment_μB": 0, "highest_filled_orbital": {"eV": -0.26, "percent_on_the_guest": 0}, "lowest_empty_orbital": {"eV": 4.8, "percent_on_the_guest": 0}}}}}, "structure": {"host": {"relaxed_in": "r²SCAN", "relaxed_by": "our DFT code", "cell": {"a": 5.734, "c": 14.243}, "sites": [["Pb", "3a", 0, 0, 0], ["Pb", "3a", 0, 0, 0.4975], ["Zr", "3a", 0, 0, 0.7297], ["Ti", "3a", 0, 0, 0.2297], ["O", "9b", 0.1667, 0.8333, 0.2936], ["O", "9b", 0.1768, 0.8232, 0.7988]], "starting_structure": "a calculated one from the Materials Project"}, "defect_in_r²SCAN": {"supercell_vectors_Å": [[5.734, -6.621, -4.748], [-2.867, 8.276, -4.748], [5.734, 6.621, 4.748]], "the_16_nearest_atoms_from_the_guest_by_charge_Å": {"+2, not settled": [["O", 0.09, 1.68, 0.98], ["O", 1.26, -1.3, 0.78], ["O", -1.34, 0.28, -1.6], ["O", -1.82, -0.83, 0.81], ["O", 1.42, 0.37, -1.6], ["O", -1.44, -1.16, -1.91], ["Pb", -2.85, 1.39, 1.22], ["Pb", 2.65, -1.79, -1.16], ["Pb", 2.65, 1.75, 1.29], ["Pb", 0.06, -3.35, 1.19], ["Pb", 0.07, 3.41, -1.12], ["Pb", 0.19, -0.03, -3.66], ["Pb", -0.01, -0.11, 3.71], ["Pb", -3.25, -1.77, -0.81], ["Zr", 2.74, -1.69, 2.25], ["Zr", -0.2, 3.24, 2.26]], "-2, not settled": [["O", -0.17, 1.78, 0.97], ["O", -1.4, -1.11, 0.97], ["O", 1.66, -0.7, 0.96], ["O", -1.51, 0.6, -1.43], ["O", 1.28, 0.99, -1.44], ["O", 0.24, -1.62, -1.45], ["Pb", 0.02, -0.01, -3.24], ["Pb", -2.74, -1.53, -0.95], ["Pb", 0.06, 3.16, -0.93], ["Pb", 2.72, -1.62, -0.96], ["Pb", 2.75, 1.54, 1.4], ["Pb", -0.06, -3.17, 1.4], ["Pb", -2.78, 1.67, 1.42], ["Pb", -0.01, 0.01, 3.77], ["Zr", -2.88, -1.65, 2.36], ["Zr", 2.86, -1.69, 2.37]]}}}, "notes": {"on all the methods": ["Charges from +4 to −2 were calculated, in a supercell of 60 atoms whose images lie 10.0 Å apart. There, at one mean-value k-point, away from Γ, VASP relaxed 36 defect structures with PBEsol, and then, with r²SCAN, the best at each charge that the defect held. A relaxation stops, often at its first step in the second functional, once it is predicted to gain under 4 meV more in the first or 8 meV in the second (16 after its first step), and that gain is counted. One that runs out of steps may have up to 50 meV left. The size correction (after Kumagai and Oba) uses a static permittivity of 30 to 177 by axis.", "At a charge of +4, +3 and +2 at least one starting structure didn't settle, or moved atoms too far out for this cell, and is left out.", "This Zn has no valence electron left to give once the defect's charge is −2, so at +2 the further holes are on the host's atoms.", "Only the nearest neighbours are listed, so longer bonds may be left out.", "Every value leaves out spin–orbit coupling, which in r²SCAN narrows the host's gap by 0.03 eV (1%).", "The host was relaxed with its symmetry kept. On a coarser k-mesh that both codes took, VASP's gap with the supercell's PAW files differs from our DFT code's in HSE06 by −0.056 eV (−1.4%), and in DD-RSH-CAM by +0.013 eV (+0.3%). The conduction-band bottom is set by our DFT code's gap, so depths below it from VASP's cells would change by as much against VASP's own.", "DD-RSH-CAM's share of exact exchange comes from the electronic permittivity in r²SCAN, and wasn't made self-consistent. Fitted to the screening in the random-phase approximation on r²SCAN's bands, its inverse range is 1.40 Å⁻¹.", "The search can miss a lower structure. In the quickest 59 settled defects of a random sample, twelve further random starting structures at each charge that they held lowered the least energy at some Fermi level by over 0.1 eV in 8, in r²SCAN's first supercell, and by up to 1.3 eV (26% of that gap). This record's search had no such random structures.", "To scale any error here, 0.1 eV is 2.6% of this crystal's gap in HSE06. The tests and other runs of ours that the methods' notes cite mostly used earlier builds of the programs."], "on r²SCAN": ["The band edges are HSE06's, by our DFT code, 3.9 eV apart, with the top placed by VASP. Aligned by the mean electrostatic potential, HSE06's valence-band top lies 0.43 eV below r²SCAN's, and its conduction-band bottom 0.46 eV above r²SCAN's, whose gap is 2.99 eV with the supercell's settings. Unless it is said below, a deep level stays put while those edges move, so its depth changes by that edge's shift.", "The defect's levels aren't settled, since at a charge of +4, +3 and +2 a rearrangement reached the far half of the cell. Started from the same rearrangement, the perfect supercell gains nothing that matters in PBEsol, so the rearrangement is the defect's own, and reaches too far for this cell.", "The study goes on without counting those runs of the defect, so none of the numbers below is settled. That leaves no calculated state at a charge of +4 and +3, though one there may be stable. It may lie far lower, so any formation energy below may be far too high, and any charge beyond those that were calculated is a guess. As the Fermi level rises through the gap, the defect's charge goes from +2 to −2. (+2/−2) isn't settled: at a charge of +1, its electron might trap itself in so polar a crystal, and no distortion that would trap it was calculated. The charge of +2 may not be stable at all, since the state at a charge of 0 may lie lower. The charge of −2 may not be stable at all, since the state at a charge of +1 may lie lower.", "At a charge of −2, it has 6 O at 2.04 to 2.19 Å, where Ti had 6 O at 1.89 to 2.09 Å. At a charge of +2, it has 5 O at 1.95 to 2.17 Å, where Ti had 6 O at 1.89 to 2.09 Å (of which 1 O is now 2.66 Å away), and one O atom has moved 1.5 Å off its site, and two O have formed a bond of 1.48 Å.", "Formation energy, not settled: −0.02 eV with the Fermi level in mid-gap (2.25 eV at the valence-band top and −3.90 eV at the conduction-band bottom), under the conditions of growth that favour the defect most, with chemical potentials, counted from the elements at 0 K, of −2.18 eV for Zn and −8.05 eV for Ti, in equilibrium with O₂ gas at 1000 K and 1 bar, solid PbO from the Materials Project, solid ZnO from the Materials Project and solid PbTiO₃ from the Materials Project. Where the energy is below zero, the defect would form until it had moved the Fermi level. These energies put the crystal 31 meV per atom above its competing phases of other formulas, so it is taken as level with them, which narrows the chemical potentials' range or fixes them.", "At a charge of −1 the defect can capture an electron from the conduction-band bottom, which frees 3.54 eV. Its luminescence isn't settled, since its levels aren't, so these numbers are only for information. The atoms then move, by 3.6 amu^½ Å in mass-weighted distance, and give 0.88 eV to phonons, so the emission peaks at 2.66 eV. Of that relaxation, 0.30 eV is the correction for the cell's size, mostly for the ions' polarisation beyond it. The motion and its forces are only those within the cell. By the forces that set off that motion, the phonons' mean energy is 46 meV, and so the Huang–Rhys factor is 19. That makes the band 0.47 eV wide at half its height in the cold, and 0.56 eV at 300 K. The two states' parabolas cross 2.0 eV up, which is the classical barrier to capture without light. Any error in HSE06's gap passes into these energies. This capture is at the level (−1/−2), 0.34 eV above the valence-band top and 3.54 eV below the conduction-band bottom. That isn't among the levels above, since the state at a charge of −1 misses being stable by 0.06 eV where it comes nearest. In that state the hole traps itself. 27% of its orbital is on one Pb, with 46% in all on four O nearby. The Pb's 3 bonds to O, of 2.38 to 2.52 Å, shorten by between 0.06 and 0.12 Å. At one O, the angle between its two bonds closes from 168° to 157°.", "These further numbers aren't settled. States at a charge of +4, +3 and +2 aren't counted, since a rearrangement reached the far half of the cell. A state at a charge of +1 isn't counted, since this method can't put a further, loosely held hole on the same footing as the trapped first one. If they are counted, then by r²SCAN's own states, at +4, +3, +2, +1, 0 and −2, without the trapped one, (+4/−2) lies 0.71 eV above the valence-band top, the metastable (+2/+1) lies 1.80 eV below the conduction-band bottom, the uncounted state at a charge of +3 misses being stable by 1.40 eV and the uncounted state at a charge of +2 misses being stable by 0.15 eV.", "The chemical potentials rest on energies at 0 K in r²SCAN, by our DFT code, of the elements, the host and any competing phases, each relaxed within its symmetry and searched for lower magnetic states in small cells. Those phases were picked from lists of known and predicted crystals by earlier calculations and learned potentials' estimates, so one may have been missed. Unmeasured cells that seem to be only the host with a little of the guest weren't counted."], "on HSE06": ["The defect's levels aren't settled, since at a charge of +4, +3 and +2 a rearrangement reached the far half of the cell. Started from the same rearrangement, the perfect supercell gains nothing that matters in PBEsol, so the rearrangement is the defect's own, and reaches too far for this cell. The study goes on without counting those runs of the defect, so none of the numbers below is settled. That leaves no calculated state at a charge of +4 and +3, though one there may be stable. It may lie far lower, so any formation energy below may be far too high, and any charge beyond those that were calculated is a guess.", "Our DFT code then relaxed the perfect cell and ten of the defect's structures in HSE06, on the same lattice. The perfect cell's atoms moved by up to 0.04 Å, which gained 0.07 eV, and the defect's structures were given the same moves beforehand. The valence-band top and the gap of 3.92 eV are HSE06's by our DFT code for the crystal's own cell, whose atoms were relaxed likewise, but on a k-mesh and with its symmetry kept. That widened the gap by 0.04 eV.", "At each structure's end our DFT code searched for a lower electronic state, with the net spin free. The atoms were held in that search, so it can miss a state that is lower only once they have moved. For the states that count it found none more than 0.03 eV lower.", "At a charge of +1 the defect was also relaxed from the structure and spin that it has in DD-RSH-CAM, which gave no clearly lower state that it holds tightly. At a charge of −1 the defect was also relaxed from the structure and spin that it has in DD-RSH-CAM, which gave no clearly lower state that it holds tightly.", "As the Fermi level rises through the gap, the defect's charge goes from +2 to −2. (+2/−2) isn't settled: at a charge of +1, its electron might trap itself in so polar a crystal, and no distortion that would trap it was calculated. Whatever that state's energy, the charges +2 and 0 cross 0.62 eV above the valence-band top and 3.30 eV below the conduction-band bottom. The charge of −2 may not be stable at all, since the state at a charge of +1 may lie lower.", "Counting from the valence-band top, the study from r²SCAN's energies, in HSE06's gap of 3.88 eV on r²SCAN's structure, has (+2/−2) unsettled at 0.40 eV.", "At a charge of −2, it has 6 O at 2.03 to 2.20 Å, where Ti had 6 O at 1.87 to 2.11 Å. At a charge of +2, it has 5 O at 1.95 to 2.22 Å, where Ti had 6 O at 1.87 to 2.11 Å (of which 1 O is now 2.65 Å away), and one O atom has moved 1.5 Å off its site, and two O have formed a bond of 1.44 Å.", "The defect's own relaxation in HSE06 gained 0.12 eV at +2, 0.19 eV at 0, 0.09 eV at −1 and 0.13 eV at −2.", "These further numbers aren't settled. States at a charge of +4, +3 and +2 aren't counted, since a rearrangement reached the far half of the cell before the hybrid's own relaxation. A state at a charge of +1 isn't counted, since a carrier is held only weakly or loosely, and a distortion that wasn't calculated might trap it. If they are counted, then by HSE06's own states, at +4, +3, +2, +1, 0, −1 and −2, (+4/−2) lies 0.63 eV above the valence-band top, the metastable (+2/+1) lies 1.60 eV above the valence-band top, the uncounted state at a charge of +3 misses being stable by 1.21 eV, the uncounted state at a charge of +2 misses being stable by 0.23 eV and the uncounted state at a charge of +1 misses being stable by 1.20 eV."], "on DD-RSH-CAM": ["The defect's levels aren't settled, since at a charge of +4, +3 and +2 a rearrangement reached the far half of the cell. Started from the same rearrangement, the perfect supercell gains nothing that matters in PBEsol, so the rearrangement is the defect's own, and reaches too far for this cell. The study goes on without counting those runs of the defect, so none of the numbers below is settled. That leaves no calculated state at a charge of +4 and +3, though one there may be stable. It may lie far lower, so any formation energy below may be far too high, and any charge beyond those that were calculated is a guess.", "Our DFT code then relaxed the perfect cell and nine of the defect's structures in DD-RSH-CAM, on the same lattice. The perfect cell's atoms moved by up to 0.06 Å, which gained 0.17 eV, and the defect's structures were given the same moves beforehand. The valence-band top and the gap of 4.42 eV are DD-RSH-CAM's by our DFT code for the crystal's own cell, whose atoms were relaxed likewise, but on a k-mesh and with its symmetry kept. That widened the gap by 0.05 eV. DD-RSH-CAM's share of exact exchange falls from 100% at short range to 16% at long range, which is the inverse of the crystal's electronic permittivity, and is half way between at 0.3 Å. Where a band edge is made of d levels whose shell isn't full, DD-RSH-CAM's gap can be far too wide: by 1 to 3 eV in the monoxides from MnO to NiO (Liu et al., 2020, J. Phys.: Condens. Matter 32, 015502). In our tests it is 0.7 eV too wide in TiO₂, whose shell is empty, and in LiCoO₂, whose cobalt has no moment, it is 6.5 eV where HSE06 gives 4.2.", "At each structure's end our DFT code searched for a lower electronic state, with the net spin free. The atoms were held in that search, so it can miss a state that is lower only once they have moved. For the states that count it found none more than 0.03 eV lower.", "At a charge of −1 the defect was also relaxed from the structure and spin that it has in HSE06, which gave no clearly lower state that it holds tightly.", "As the Fermi level rises through the gap, the defect's charge goes from +2 to −2. (+2/−2) lies 0.63 eV above the valence-band top and 3.79 eV below the conduction-band bottom. It takes more than one electron at once (negative U), and there the charge +1 lies 0.24 eV higher, 0 lies 0.30 eV higher and −1 lies 0.36 eV higher.", "Counting from the valence-band top, the study from r²SCAN's energies, in HSE06's gap of 3.9 eV, has (+2/−2) unsettled at 0.40 eV.", "At a charge of −2, it has 6 O at 2.04 to 2.22 Å, where Ti had 6 O at 1.86 to 2.11 Å. At a charge of +2, it has 5 O at 1.95 to 2.24 Å, where Ti had 6 O at 1.86 to 2.11 Å (of which 1 O is now 2.64 Å away), and one O atom has moved 1.5 Å off its site, and two O have formed a bond of 1.42 Å.", "The defect's own relaxation in DD-RSH-CAM gained 0.31 eV at +2, 0.76 eV at +1, 0.41 eV at 0, 0.35 eV at −1 and 0.32 eV at −2.", "At a charge of +2 the defect can capture an electron from the conduction-band bottom, which frees 3.55 eV. Its luminescence isn't settled, since its levels aren't, so these numbers are only for information. The atoms then move, by 11.5 amu^½ Å in mass-weighted distance, and give 2.00 eV to phonons, so the emission peaks at 1.54 eV. Of that relaxation, 0.22 eV is the correction for the cell's size, mostly for the ions' polarisation beyond it. The motion and its forces are only those within the cell. By the forces that set off that motion, the phonons' mean energy is 43 meV, and so the Huang–Rhys factor is 47. That makes the band 0.69 eV wide at half its height in the cold, and 0.84 eV at 300 K. The two states' parabolas cross 0.30 eV up, which is the classical barrier to capture without light. Any error in DD-RSH-CAM's gap passes into these energies. This capture is at the level (+2/+1), 0.87 eV above the valence-band top and 3.55 eV below the conduction-band bottom. That isn't among the levels above, since the state at a charge of +1 misses being stable by 0.24 eV where it comes nearest. In that state, with one unpaired electron and 88% of the atoms' spin on two O, it has 5 O at 1.93 to 2.19 Å, where Ti had 6 O at 1.86 to 2.11 Å (of which 1 O is now 2.39 Å away), and lies 0.3 Å off the site, and one O atom has moved 1.6 Å off its site, and two O have formed a bond of 1.30 Å.", "These further numbers aren't settled. States at a charge of +4, +3 and +2 aren't counted, since a rearrangement reached the far half of the cell before the hybrid's own relaxation. If they are counted, then by DD-RSH-CAM's own states, at +4, +3, +2, +1, 0, −1 and −2, (+4/−2) lies 0.82 eV above the valence-band top, the uncounted state at a charge of +3 misses being stable by 1.04 eV and the uncounted state at a charge of +2 misses being stable by 0.30 eV."]}, "run_times": ["HSE06 single point, with a search for lower states, in our DFT code (60 atoms): 20 s on one H200.", "HSE06 relaxation, with a search for lower states, in our DFT code (60 atoms): 18 s on one H200.", "HSE06 band edges of the host in our DFT code (10 atoms): 26 s on 16 vCPUs (AMD EPYC).", "HSE06 relaxation of the host's own cell in our DFT code (10 atoms): 149 s on 8 vCPUs (Intel Xeon).", "HSE06 band edges of the host in our DFT code (10 atoms): 80 s on 8 vCPUs (Intel Xeon).", "HSE06 relaxation, with a search for lower states, in our DFT code, 11 runs (60 atoms): 517 to 3,993 s each on 8 vCPUs (AMD EPYC, Intel Xeon).", "DD-RSH-CAM single point, with a search for lower states, in our DFT code (60 atoms): 26 s on one H200.", "DD-RSH-CAM relaxation, with a search for lower states, in our DFT code (60 atoms): 20 s on one H100.", "DD-RSH-CAM band edges of the host in our DFT code (10 atoms): 46 s on 16 vCPUs (AMD EPYC).", "DD-RSH-CAM relaxation of the host's own cell in our DFT code (10 atoms): 126 s on 8 vCPUs (AMD EPYC).", "DD-RSH-CAM band edges of the host in our DFT code (10 atoms): 94 s on 8 vCPUs (AMD EPYC).", "DD-RSH-CAM relaxation, with a search for lower states, in our DFT code, 10 runs (60 atoms): 604 to 7,256 s each on 8 vCPUs (AMD EPYC, Intel Xeon).", "DD-RSH-CAM single point, with a search for lower states, in our DFT code (60 atoms): 1,125 s on 8 vCPUs (Intel Xeon)."]}